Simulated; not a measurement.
{"step": "cyclo[CH2CH2CH2CH2CH2CH2CHCH]* → cyclo[CH2CH2CH2CHCH2CH2CHCH]* + H*", "face": "Rh(211)", "about": "Part of a network of reactions for the thermal atomic layer deposition of Rh on itself. The slab was cut from the crystal at rev-vdW-DF2's lattice (a = 3.811 Å), and is 8.4 Å thick, with its lowest 50% of atoms held. It has (111) terraces three atoms wide, between (100) steps. In rev-vdW-DF2's tests of this slab with Cl, CO and an adatom, a finer k-mesh than the energies' moved an energy of adsorption by up to 0.02 eV (1.3%), a wider cell (where the site was the same) by 0.006 eV (0.4%), and more held layers by 0.03 eV (1.7%), where the percentages are of those energies' mean size. The clean slab has no moment in rev-vdW-DF2, but r²SCAN+rVV10 has a magnetic state that is 2 meV an atom lower, which isn't used.", "method": "Plane-wave PAW DFT in our DFT code. rev-vdW-DF2 made the structures and vibrations, from starts that learned potentials proposed, and r²SCAN+rVV10, optB88-vdW and RPBE are single points on those structures. optB88-vdW is close kin to rev-vdW-DF2, so their agreement shows little, and RPBE has no dispersion, so it binds large fragments too weakly. A star marks what is adsorbed. Each fragment is alone in its cell on a clean face, where a film that grows is crowded and rough. Energies are electronic, with no zero-point energy unless they say so. The slab is Rh72, with its lowest 36 atoms held, in a cell of 1.07 nm² by 27.5 Å, with a dipole correction. Its k-mesh is 2×2 shifted for structures and 3×3 for energies, which are extrapolated from a Gaussian smearing of 0.2 eV. Each energy had a search for lower electronic states. rev-vdW-DF2's also tested for a magnet, and the other methods have spin only where it found one. Wavenumbers are with the slab held still, so by the reduced mass the stretch of a bond to one of its atoms is too low, by up to about half where that atom is much the lighter. Reactants and products are each at their lowest found, and apart, from runs that aren't among those timed here. Free molecules and solids were relaxed in rev-vdW-DF2 too, in cells and meshes of their own, and each method has one cutoff for them and the slab. Atoms count as bonded within 1.22 times the sum of their covalent radii plus 0.1 Å, and hollows of different stacking aren't told apart.", "search": "The learned potential PET-MAD began 18 scans and 40 guesses with the bonds half made, and refined the lowest, which it also tried at 24 other places. Another learned potential climbed from 32 copies of the lowest tops. DFT tried 3 of the lowest paths, and a lower one may exist. Moves between sites and conformers are taken to be faster than the step. One calculator jumped between all these structures, which is the likely cause of any warning on its trajectory's energy.", "known_errors": ["Against 15 barriers of small molecules on Ru, Rh, Ir and NiAl, derived from measurements (three are those of functionals that match molecular beams, one of them RPBE), the mean absolute error was 0.41 eV (46% of the mean size) in rev-vdW-DF2, 0.50 (55%) in r²SCAN+rVV10, 0.35 (39%) in optB88-vdW and 0.16 (18%) in RPBE. On average rev-vdW-DF2 put the 7 from the gas 0.56 eV (77%) too low, the 5 splittings on the surface 0.29 eV (31%) too low and the 3 recombinations 0.28 eV (22%) too high. In rev-vdW-DF2, 29 differences between them of over 0.2 eV (0.87 on average) were 58% off, and 86% had the right sign. So rev-vdW-DF2 missed our pass mark (0.2 eV and 25%, with differences under 50% off and 85% right in sign). RPBE met it. Trends between faces are barely tested. No measured case had a halogen, a precursor or a large ligand, or was on Mo or a silicide.", "A random 162 steps were searched again on PET-MAD alone, about three times as hard and from another seed. In rev-vdW-DF2 its top was over 0.1 eV lower (about 14% of a typical barrier) in 24, and that much higher in 11. Only 10 of the lower ones were converged saddles that lead to the products, and those were at most 0.5 eV lower.", "As a test of the program alone, VASP made r²SCAN+rVV10 single points on the same structures for 1099 steps of smaller fragments without spin. Its barriers differed from our DFT code's by a mean 0.004 eV (0.6% of their mean size), and by at most 0.03."], "outcome": "The top is a saddle that was converged on DFT's forces, with a negative curvature along its mode. DFT relaxations from its two sides gave the structures before and after it. Those could stop at 0.05 eV/Å, so either may be a shelf and no true minimum.", "top_above_the_reactants_eV": {"rev-vdW-DF2": 0.6, "r²SCAN+rVV10": 0.57, "optB88-vdW": 0.71, "RPBE": 1.09, "range": "0.52 eV, 70% of their mean size (0.14 eV without RPBE)"}, "top_above_the_free_molecule_eV": {"rev-vdW-DF2": -1.48, "r²SCAN+rVV10": -1.87, "optB88-vdW": -1.39, "RPBE": 0.3, "range": "2.17 eV, 172% of their mean size (0.48 eV without RPBE)", "signs": "differ, but only by RPBE's"}, "reaction_energy_eV": {"rev-vdW-DF2": 0.03, "r²SCAN+rVV10": -0.1, "optB88-vdW": 0.19, "RPBE": 0.77, "range": "0.87 eV, 319% of their mean size (0.29 eV without RPBE)", "signs": "differ"}, "rates": {"about": "By transition-state theory, at kT/h over the highest in free energy of the top and the two sides, with no tunnelling, diffusion or count of equivalent paths. Where two fragments meet, a constant is per site, and is to be multiplied by both coverages. The adsorbate's atoms vibrate harmonically on a rigid slab, with imaginary modes and those under 50 cm⁻¹ raised to that, which understates the entropy of what is loosely bound.", "°C": [200, 300, 400], "forward": {"rev-vdW-DF2_zero_point_change_to_the_top_eV": -0.19, "rev-vdW-DF2_prefactor_over_the_top_at_300_°C_per_s": "9.6e+11", "log10_rate_constant_per_s": {"rev-vdW-DF2": [7.5, 8.3, 8.9], "r²SCAN+rVV10": [7.8, 8.6, 9.1], "optB88-vdW": [6.4, 7.4, 8.1], "RPBE": [2.3, 4.0, 5.2], "range": [5.5, 4.6, 3.9], "range_without_RPBE": [1.4, 1.2, 1.0]}}, "backward": {"rev-vdW-DF2_zero_point_change_to_the_top_eV": 0.05, "rev-vdW-DF2_prefactor_over_the_top_at_300_°C_per_s": "5.1e+12", "log10_rate_constant_per_s": {"rev-vdW-DF2": [6.1, 7.3, 8.1], "r²SCAN+rVV10": [5.1, 6.4, 7.4], "optB88-vdW": [6.7, 7.7, 8.5], "RPBE": [8.7, 9.5, 10.0], "range": [3.6, 3.1, 2.6], "range_without_RPBE": [1.6, 1.3, 1.1]}}, "from_the_gas": {"about": "Of an ideal gas that is trapped at every collision, and then either leaves or takes this step, on 15 sites a nm².", "collisions_per_site_and_s_at_10_Pa": [7700.0, 7000.0, 6400.0], "log10_chance_per_collision": {"rev-vdW-DF2": [0.0, 0.0, 0.0], "r²SCAN+rVV10": [0.0, 0.0, 0.0], "optB88-vdW": [0.0, 0.0, 0.0], "RPBE": [-7.5, -7.1, -6.8], "range": [7.5, 7.1, 6.8], "range_without_RPBE": [0.0, 0.0, 0.0]}}}, "in_rev-vdW-DF2": {"apart": {"cyclo[CH2CH2CH2CH2CH2CH2CHCH]*": "C to 1 Rh (×2)", "cyclo[CH2CH2CH2CHCH2CH2CHCH]*": "C to 2 Rh; H to 1 Rh (×3); C to 1 Rh (×2)", "H*": "H to 2 Rh"}, "along_the_path": {"before": {"eV_against_the_top_on_the_structures_mesh": -0.36, "parting_C11–H12_Å": 1.13, "bonded": "C to 2 Rh; H to 1 Rh; C to 1 Rh"}, "top": {"eV_against_the_top_on_the_structures_mesh": 0.0, "parting_C11–H12_Å": 1.61, "bonded": "C to 1 Rh (×3); H to 1 Rh; H to 2 Rh"}, "after": {"eV_against_the_top_on_the_structures_mesh": -0.2, "parting_C11–H12_Å": 2.53, "bonded": "C to 1 Rh (×3); H to 3 Rh"}}, "at_the_top": {"bonds_to_the_slab_Å": {"C1–Rh(s)": [2.15], "H2–Rh(s)": [1.99], "C3–Rh(s)": [2.18], "C11–Rh(s)": [2.2], "H12–Rh(s)": [1.69, 1.76]}, "own_bonds_Å": {"C1–C3": 1.43, "C3–C5": 1.52, "C5–C8": 1.53, "C8–C11": 1.52, "C11–C14": 1.54, "C14–C17": 1.54, "C1–C20": 1.52, "C17–C20": 1.54}, "bader_charge_e": -0.08, "bader_charges_e": {"C1": -0.12, "C3": -0.08, "C5": 0.05, "C8": 0.05, "C11": -0.12, "C14": 0.04, "C17": 0.04, "C20": 0.05}, "work_function_eV": {"clean": 5.15, "with_it": 4.2}, "d_band_centre_of_the_bonded_atoms_when_clean_eV": -1.59, "largest_move_of_a_slab_atom_Å": 0.19, "wavenumbers_cm-1": "238i 49 68 124 149 183 187 252 297 326 331 396 400 477 504 554 576 693 764 784 790 822 842 847 908 940 952 962 992 1018 1056 1085 1114 1134 1168 1185 1190 1239 1248 1264 1298 1303 1311 1324 1334 1350 1395 1400 1405 1409 1418 1434 1541 2535 2815 2846 2871 2881 2885 2900 2927 2941 2959 2961 2962 3006", "structure_Å": "C1 0.00 0.00 2.00; H2 -0.88 0.72 1.93; C3 1.28 0.62 1.91; H4 1.29 1.65 1.53; C5 2.40 0.34 2.90; H6 2.91 1.29 3.09; H7 1.92 0.04 3.86; C8 3.47 -0.70 2.57; H9 4.14 -0.78 3.45; H10 4.10 -0.33 1.74; C11 2.96 -2.09 2.23; H12 1.93 -1.57 1.11; H13 3.83 -2.79 2.21; C14 1.87 -2.69 3.13; H15 2.05 -2.32 4.16; H16 2.03 -3.78 3.16; C17 0.37 -2.51 2.79; H18 0.20 -2.88 1.76; H19 -0.18 -3.20 3.45; C20 -0.33 -1.14 2.94; H21 -1.41 -1.34 2.85; H22 -0.18 -0.77 3.98; Rh(s) 0.89 -0.55 0.12; Rh(s) -1.29 1.02 0.01; Rh(s) 2.94 -2.43 0.06"}}, "notes": ["No barrier was sought between the gas and its adsorbed state."], "run_times": ["a search for a fragment's poses with the learned potential PET-MAD (94 atoms): 914 s on 16 vCPUs (Intel Xeon).", "a search for a step's saddles with the learned potential PET-MAD (94 atoms): 2,180 s on 16 vCPUs (Intel Xeon).", "rev-vdW-DF2 search for a saddle and its ends in our DFT code, with the learned potential PET-MAD choosing the steps (94 atoms): 1,249 s on 16 vCPUs (AMD EPYC).", "rev-vdW-DF2 relaxation of a slab in our DFT code (72 atoms): 34 s on 16 vCPUs (AMD EPYC).", "rev-vdW-DF2 single point on a slab in our DFT code, with a search for lower electronic states, 3 runs (72 to 94 atoms): 21 to 538 s each on 16 vCPUs (AMD EPYC).", "r²SCAN+rVV10 single point on a slab in our DFT code, with a search for lower electronic states, 2 runs (72 to 94 atoms): 139 to 423 s each on 16 vCPUs (AMD EPYC, Intel Xeon).", "optB88-vdW single point on a slab in our DFT code, with a search for lower electronic states, 2 runs (72 to 94 atoms): 38 to 193 s each on 16 vCPUs (AMD EPYC, Intel Xeon).", "RPBE single point on a slab in our DFT code, with a search for lower electronic states, 2 runs (72 to 94 atoms): 29 to 58 s each on 16 vCPUs (AMD EPYC).", "searches for saddles and their ends with a learned potential, and not DFT (94 atoms): 25 s on one shared H100.", "rev-vdW-DF2 force constants of an adsorbate by finite differences in our DFT code, 4 runs (94 atoms): 500 to 677 s each on 16 vCPUs (AMD EPYC)."]}